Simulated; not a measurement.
{"reaction": "TaF5(py) → TaF5 + pyridine", "what": "Loss of py from pentafluoro(pyridine)tantalum as a neutral molecule, in the gas", "ligands": {"py": "pyridine"}, "about": "Each species is calculated as one uncharged molecule in vacuum, in its lowest form found, whatever its form in a real solid, liquid or vapour. Molecules are chosen to fill series, and some have never been made.", "series": ["Loss of L from TaF5L as a neutral molecule, in the gas"], "method": {"program": "The DFT code, in Gaussian basis sets, with all electrons and scalar relativity (X2C).", "structures": "Shapes, conformers and spins were searched with the learned potential OrbMol-v2. The lowest few of each spin were then relaxed in PBE0-D3(BJ), which also gave the harmonic vibrations. That used x2c-TZVPPall on C and H, and the energies' basis on other atoms.", "energies": "Single points on those structures, each with a search for lower electronic states, in x2c-TZVPPall (quadruple zeta from K on) with added diffuse functions, and with no counterpoise correction. Open shells are unrestricted, and so is a singlet where that lowers it. Each species has the spin that is lowest in ωB97M-V, which is the main method. ωB97M(2) is a double hybrid.", "CCSD(T)": "On restricted Hartree–Fock orbitals, in x2c-TZVPPall, plus MP2's change on going to x2c-QZVPPall with added diffuse functions. Hf to Hg instead have cc-pwCVTZ-PP and cc-pwCVQZ-PP, with core potentials. The valence is correlated, with any shells just under it, and the rest is frozen. It isn't extrapolated to a complete basis.", "thermal_terms": "An ideal gas at 1 bar, of rigid rotors with PBE0-D3(BJ)'s unscaled harmonic vibrations. The entropy of modes under about 100 cm⁻¹ is damped by Grimme's formula. Only one conformer counts, so entropies and free energies of floppy molecules are rough. All the methods share these terms, and the spin–orbit shift.", "charges_and_bond_orders": "Intrinsic charges and spin populations come from the DFT code's own form of intrinsic atomic orbitals, and bond orders are Wiberg–Mayer indices in similar orbitals.", "spin_orbit_coupling": "Its shift is that of self-consistent two-component PBE0, in a triple-zeta basis with spin–orbit core potentials on heavy atoms. A light degenerate radical has its first-order lowering instead, and a free F, Cl or Br atom has its hydride's shift plus that lowering (an atom's from the DFT code's built-in PBE atom)."}, "check_against_measurements": "This reaction counts as unchecked, as the check had too few cases like it. On 25 measured binding enthalpies of neutral ligands (mostly CO on transition metals, and amines and ethers on group 13), ωB97M-V is off by a mean of 13 kJ/mol (12%), and misses the marks that were set beforehand.", "check_of_the_search": "Of 139 random reactions that were searched again, with 2.5 times the effort and other random starts, 0 of 263 species and 2 of 32 saddles came out over 4 kJ/mol lower. The largest fall in a barrier was 41 kJ/mol (13%). The reaction enthalpies moved by a mean of 0.1 kJ/mol (0.04%). That leaves out 1 whose repeat hadn't ended.", "products_less_reactants": {"enthalpy_at_298_K_kJ_per_mol": {"ωB97M-V": 140.4, "PBE0-D3(BJ)": 131.7, "r²SCAN-D4": 134.5, "ωB97M(2)": 145.1, "CCSD(T)": 144.6}, "agreement": "The 5 values agree on its sign. They span 13 kJ/mol, or 10% of ωB97M-V's.", "its_parts_kJ_per_mol": {"ωB97M-V electronic energy": 148.0, "spin–orbit shift": -0.5, "PBE0-D3(BJ) zero-point energy": -6.1, "heating to 298 K": -0.9}, "PBE0-D3(BJ)_entropy_at_298_K_J_per_mol_K": 164, "ωB97M-V_Gibbs_energy_at_1_bar_kJ_per_mol": {"298 K": 91, "500 K": 57, "700 K": 23}, "D3(BJ)_dispersion's_part_of_PBE0's_value_kJ_per_mol": 14.3}, "the_broken_bond_in_PBE0-D3(BJ)": {"ligand": "py", "distances_Å": {"Ta–N": 2.3}, "bond_order": 0.37, "relaxed_force_constant_N_per_m": 131, "ligand's_intrinsic_charge_e": 0.24, "ligand's_Bader_charge_e": 0.14, "electronic_energy_to_part_the_unrelaxed_fragments_kJ_per_mol": 183, "their_relaxation_afterwards_kJ_per_mol": {"the rest": -42, "the ligand": -2}}, "ceilings_on_the_rate": {"method": "A rough ceiling, as no path was searched: the equilibrium constant, times the rate at which the two products would rejoin if every collision of hard spheres 5 Å across did so, and at most kT/h. A barrier to rejoining, a change of spin or the need to line up makes the real rate lower, perhaps by powers of ten. It's the forward rate alone, in the high-pressure limit, so a small molecule at a reactor's pressure can be far slower, and a surface far faster. The rates aren't checked against measurements, and an error of 10 kJ/mol changes one 8-fold at 300 °C. The methods share their entropies, whose error can be tenfold too, and isn't in the spread.", "200 °C": {"log10_of_the_rate_per_s": {"ωB97M-V": 2.9, "PBE0-D3(BJ)": 3.9, "r²SCAN-D4": 3.6, "ωB97M(2)": 2.4, "CCSD(T)": 2.5}, "spread_across_methods_in_powers_of_ten": 1.5, "in_ωB97M-V": {"set_by": "the products' parting", "ΔH_kJ_per_mol": 138, "log10_of_the_prefactor_of_exp(−ΔH/RT)_per_s": 18.1}}, "300 °C": {"log10_of_the_rate_per_s": {"ωB97M-V": 5.6, "PBE0-D3(BJ)": 6.4, "r²SCAN-D4": 6.2, "ωB97M(2)": 5.2, "CCSD(T)": 5.2}, "spread_across_methods_in_powers_of_ten": 1.2, "in_ωB97M-V": {"set_by": "the products' parting", "ΔH_kJ_per_mol": 136, "log10_of_the_prefactor_of_exp(−ΔH/RT)_per_s": 18.0}}, "400 °C": {"log10_of_the_rate_per_s": {"ωB97M-V": 7.5, "PBE0-D3(BJ)": 8.2, "r²SCAN-D4": 7.9, "ωB97M(2)": 7.1, "CCSD(T)": 7.2}, "spread_across_methods_in_powers_of_ten": 1.0, "in_ωB97M-V": {"set_by": "the products' parting", "ΔH_kJ_per_mol": 135, "log10_of_the_prefactor_of_exp(−ΔH/RT)_per_s": 17.9}}}, "species": [{"species": "TaF5(py)", "name": "pentafluoro(pyridine)tantalum", "formula": "C5H5F5NTa", "spin": "singlet", "starts_relaxed": {"by the learned potential": 40, "by DFT, until clearly higher": 2}, "in_PBE0-D3(BJ)": {"bonds_to_the_centre": [{"ligand": "F", "count": 4, "distances_Å": {"Ta–F": 1.883}, "bond_order": 0.77, "relaxed_force_constant_N_per_m": 413, "ligand's_intrinsic_charge_e": -0.5}, {"ligand": "F", "count": 1, "distances_Å": {"Ta–F": 1.853}, "bond_order": 0.84, "relaxed_force_constant_N_per_m": 476, "ligand's_intrinsic_charge_e": -0.45}, {"ligand": "py", "count": 1, "distances_Å": {"Ta–N": 2.3}, "bond_order": 0.37, "relaxed_force_constant_N_per_m": 131, "ligand's_intrinsic_charge_e": 0.24}], "angles_degrees": {"F–Ta–F": [88, 89, 98, 164], "F–Ta–N": [82, 180]}, "centre's_charge_e": {"intrinsic": 2.19, "Bader": 3.26}, "dipole_moment_D": 7.25, "highest_filled_level_eV": -8.81, "orbital_gap_eV": 6.39, "zero_point_energy_kJ_per_mol": 269.8, "entropy_at_298_K_J_per_mol_K": 467, "strongest_harmonic_infrared_bands_[cm⁻¹,km/mol]": [[223, 113], [635, 427], [676, 167], [711, 145], [1685, 51]], "atoms_Å": "Ta 0.000 0.000 0.000; F 1.582 0.559 0.855; F -1.796 -0.404 -0.396; F 0.145 -1.635 0.923; F -0.359 1.790 -0.463; F 0.750 -0.539 -1.607; C -0.364 0.322 3.153; C -0.891 0.707 4.370; C -2.041 1.478 4.385; C -2.625 1.836 3.181; C -2.039 1.413 2.006; N -0.929 0.670 1.995; H 0.532 -0.280 3.085; H -0.401 0.403 5.285; H -2.478 1.795 5.324; H -3.523 2.437 3.145; H -2.453 1.666 1.039"}}, {"species": "TaF5", "name": "tantalum pentafluoride", "formula": "F5Ta", "spin": "singlet", "starts_relaxed": {"by the learned potential": 16, "by DFT, until clearly higher": 3}, "in_PBE0-D3(BJ)": {"bonds_to_the_centre": [{"ligand": "F", "count": 2, "distances_Å": {"Ta–F": 1.873}, "bond_order": 0.8, "relaxed_force_constant_N_per_m": 454, "ligand's_intrinsic_charge_e": -0.48}, {"ligand": "F", "count": 3, "distances_Å": {"Ta–F": 1.839}, "bond_order": 0.87, "relaxed_force_constant_N_per_m": 495, "ligand's_intrinsic_charge_e": -0.44}], "angles_degrees": {"F–Ta–F": [90, 120, 180]}, "centre's_charge_e": {"intrinsic": 2.27, "Bader": 3.25}, "dipole_moment_D": 0.01, "highest_filled_level_eV": -12.26, "orbital_gap_eV": 9.85, "zero_point_energy_kJ_per_mol": 29.5, "entropy_at_298_K_J_per_mol_K": 350, "strongest_harmonic_infrared_bands_[cm⁻¹,km/mol]": [[105, 9], [208, 47], [241, 27], [664, 292], [715, 344]], "atoms_Å": "Ta 0.000 0.000 0.000; F 1.099 0.159 1.508; F -1.099 -0.156 -1.509; F -0.525 1.751 0.200; F -0.945 -1.343 0.828; F 1.469 -0.407 -1.029"}}, {"species": "pyridine", "name": "pyridine", "formula": "C5H5N", "smiles": "c1ccncc1", "spin": "singlet"}], "run_times": ["search over shapes, conformers and spins, with the learned potential OrbMol-v2, 3 runs (6 to 17 atoms): 12 to 81 s each on 4 vCPUs (AMD EPYC, Intel Xeon).", "PBE0-D3(BJ) relaxations and vibrations, in the DFT code (17 atoms): 427 s on 8 vCPUs (AMD EPYC).", "single points in four functionals, with PBE0's charges and bond orders, in the DFT code (17 atoms): 187 s on 8 vCPUs (AMD EPYC).", "PBE0-D3(BJ) relaxations and vibrations, in the DFT code, 2 runs (6 to 11 atoms): 23 to 264 s each on 4 vCPUs (AMD EPYC).", "single points in four functionals, with PBE0's charges and bond orders, in the DFT code, 2 runs (6 to 11 atoms): 43 to 44 s each on 4 vCPUs (AMD EPYC).", "PBE0 single points without and with spin–orbit coupling, in the DFT code (17 atoms): 25 s on 8 vCPUs (AMD EPYC).", "CCSD(T) in a triple-zeta basis, and MP2 in a quadruple-zeta one, in the DFT code (17 atoms): 30 s on one H200.", "PBE0 single points without and with spin–orbit coupling, in the DFT code, 2 runs (6 to 11 atoms): 4 to 5 s each on 4 vCPUs (AMD EPYC).", "CCSD(T) in a triple-zeta basis, and MP2 in a quadruple-zeta one, in the DFT code, 2 runs (6 to 11 atoms): 17 to 29 s each on 16 vCPUs (AMD EPYC).", "PBE0-D3(BJ) single points of the two unrelaxed fragments, in the DFT code (6 atoms): 12 s on 8 vCPUs (AMD EPYC)."]}